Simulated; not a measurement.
{"formula": "Cs2TiF6", "space_group": "P-3m1", "property": "elastic stiffness", "method": {"name": "r²SCAN, from the stresses under strains of about 1% with the atoms relaxed, at 0 K", "program": "dft", "known_error": "In our tests of r²SCAN on semiconductors and insulators without moments, the bulk modulus was typically 6% from the measured one (167 crystals), and the shear modulus 4%, mostly too high (57)."}, "notes": ["The constants are the independent ones, in Voigt's notation, with x along a and y in the plane of a and b.", "The first three moduli are a polycrystal's, as Hill's means of Reuss's and Voigt's bounds, and they give the sound speeds and the Debye temperature. The hydrostatic bulk modulus is a single crystal's, in the limit of zero pressure. The minimum conductivity is Cahill's estimate of what vibrations alone would carry in the same solid fully disordered, at high temperature, and isn't the crystal's.", "An elastically stable crystal can still have unstable vibrations.", "The remaining notes are on the crystal's structure and ground state.", "The gap of a halide in r²SCAN is typically 25 to 35% too narrow, by our tests."], "caution": "The crystal's structure or ground state is in some doubt; see the notes after the results.", "structure": {"cell": {"a": 6.206, "c": 4.979}, "sites": [["Cs", "2d", "1/3", "2/3", 0.3003], ["Ti", "1a", 0, 0, 0], ["F", "6i", 0.1447, 0.8553, 0.7885]], "relaxed_in": "r²SCAN", "starting_structure": "a measured one from the Crystallography Open Database"}, "values": {"bulk_modulus_GPa": 25.7, "shear_modulus_GPa": 12.3, "young_modulus_GPa": 31.8, "poisson_ratio": 0.29, "elastically_stable": true, "elastic_constants_GPa": {"C11": 49.0, "C12": 21.4, "C13": 16.4, "C33": 31.8, "C44": 12.8, "C14": -4.3}, "density_g_per_cm3": 4.28, "hydrostatic_bulk_modulus_GPa": 24.9, "bulk_modulus_bounds_GPa": [24.9, 26.5], "shear_modulus_bounds_GPa": [11.6, 12.9], "universal_anisotropy_index": 0.61, "bulk_over_shear_modulus": 2.09, "young_moduli_along_x_y_z_GPa": [33.8, 33.8, 24.2], "linear_compressibilities_along_x_y_z_per_TPa": [9.05, 9.05, 22.1], "longitudinal_sound_speed_km_per_s": 3.14, "transverse_sound_speed_km_per_s": 1.69, "mean_sound_speed_km_per_s": 1.89, "debye_temperature_K": 213, "minimum_lattice_thermal_conductivity_W_per_m_K": 0.52}, "measured": ["Measured: density 4.1 g/cm³."], "ground_state": {"method": "r²SCAN", "program": "dft", "energy_above_hull_meV_per_atom": 0, "magnetic_order": "none"}, "notes_on_the_results": {"notes": ["The remaining notes are on the crystal's structure and ground state.", "Learned potentials relaxed some other structures of this formula and put them higher, and DFT didn't calculate them, so one may still be lower."]}, "run_times": {"this_property": ["r²SCAN relaxation in a fixed cell for the elastic constants, 4 runs (9 atoms, 150 k-points, 4 steps): 9 to 10 s each on 16 vCPUs (AMD EPYC), summing to 38 s.", "r²SCAN relaxation in a fixed cell for the elastic constants (9 atoms, 150 k-points, 1 step): 14 s on 4 vCPUs (AMD EPYC).", "Together these used 11 vCPU-minutes."]}}